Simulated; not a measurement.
{"formula": "Mg2Pt2Zn", "space_group": "Immm", "property": "electric field gradients and quadrupole couplings", "method": {"name": "r²SCAN", "program": "dft", "known_error": "These runs use's own PAW data, which differ from the ground state's."}, "notes": ["The gradients are for atoms at rest. Vzz is the tensor's principal value of largest size. A coupling is the size of eQVzz/h, for the isotope's tabulated quadrupole moment Q (Stone, IAEA, INDC(NDS)-0833, 2021).", "Spin–orbit coupling is left out, which can move the gradients at and beside Pt. In our tests it moved some heavy elements' by next to nothing, and Bi's in Bi₂Se₃ by over half.", "We haven't compared a gradient at Pt with measurement, so the known error doesn't cover it."], "caution": "Some of these results are doubtful; see the notes after them.", "structure": {"cell": {"a": 4.037, "b": 5.607, "c": 7.518}, "sites": [["Mg", "4i", 0, 0, 0.3036], ["Pt", "4g", 0, 0.2652, 0], ["Zn", "2b", 0, 0.5, 0.5]], "relaxed_in": "r²SCAN", "starting_structure": "a calculated one from the Alexandria database"}, "values": {"sites": {"Mg": {"Vzz_1e21_V_per_m2": -1.41, "asymmetry": 0.51, "isotope": "25Mg", "quadrupole_coupling_size_MHz": 6.76, "highest_NQR_line_MHz": 1.94}, "Pt": {"Vzz_1e21_V_per_m2": -41.3, "asymmetry": 0.45, "Vzz_axis": "along b (towards a neighbouring Pt)"}, "Zn": {"Vzz_1e21_V_per_m2": 11.5, "asymmetry": 0.76, "isotope": "67Zn", "quadrupole_coupling_size_MHz": 34.0, "highest_NQR_line_MHz": 9.34}}}, "ground_state": {"method": "r²SCAN", "program": "dft", "energy_above_hull_meV_per_atom": 0, "magnetic_order": "none"}, "notes_on_the_results": {"notes": ["By Löwdin's projections in the DFT code, Pt's d orbitals hold 9.42 electrons, and dxy + dx²−y² − (dxz + dyz)/2 − dz² is +0.15, with z along the axis of Vzz. These counts move charge from anions to cations, so they compare only between sites with like neighbours, and to about 0.03 electron. A positive imbalance makes Vzz more positive, but uneven p orbitals, which aren't counted, often outweigh it.", "The gradient at Pt is what is left of large parts that cancel.", "At Mg and Zn, a coarser mesh of k-points may change the gradient by up to a quarter, or by 0.04 × 10²¹ V/m² where it is small."]}, "run_times": {"this_property": ["r²SCAN single point with electric field gradients (5 atoms, 4,800 k-points): 1.9 min on 4 vCPUs (Intel Xeon).", "r²SCAN single point with electric field gradients on a coarser k-mesh as a check (5 atoms, 2,304 k-points): 45 s on 4 vCPUs (Intel Xeon).", "r²SCAN single point (5 atoms, 1,152 k-points): 22 s on 4 vCPUs (AMD EPYC).", "Together these used 12 vCPU-minutes."]}}